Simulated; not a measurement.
{"formula": "Ti2FeB2", "space_group": "Cmmm", "property": "magnetocrystalline anisotropy and orbital moments", "method": {"name": "r²SCAN with spin–orbit coupling, in the projected form, by second variation, summed by tetrahedra", "program": "dft", "known_error": "On 20 ferromagnetic metals in our tests, given their measured structures and orders, it had the measured easy direction for 16 and the anisotropy constant within a factor of two for 10, but another order can reverse its sign. r²SCAN has no unique form for spins that can tilt. On 60 random magnets with small cells, in the DFT code but with smearing, older PAW data and coarser k-meshes, the spin–orbit part in its multicollinear form, which we trust less, differed from the projected form's by a median of 21%, and had the other sign for 6. In the projected form, second variation came within 10% of self-consistent runs for 56 of the 58 of those that had both."}, "notes": ["The anisotropy is for 0 K, and includes the dipolar energy. We haven't tested the orbital moments against measurements.", "The remaining notes are on the crystal's structure and ground state.", "r²SCAN puts the magnetic metals Cr, Fe and Co too low in energy beside many of their compounds, so one that has been made can seem unstable, most of all where that element is among its competing phases.", "r²SCAN can give a metal moments that are too large, or that the real one lacks, and can choose the wrong order."], "structure": {"cell": {"a": 3.021, "b": 10.93, "c": 3.161}, "sites": [["Ti", "4i", 0, 0.1332, 0], ["Fe", "2c", 0.5, 0, 0.5], ["B", "4j", 0, 0.2929, 0.5]], "relaxed_in": "r²SCAN", "starting_structure": "a calculated one from the Open Quantum Materials Database"}, "values": {"anisotropy_constant_MJ_per_m3": 0.075, "anisotropy_energy_meV_per_magnetic_atom": 0.024, "easy_axis": "c", "hard_axis": "b", "direction_is_clear_of_the_k_point_error": true, "orbital_moments_μB": {"spins along c": {"Ti": -0.006, "Fe": 0.024}, "spins along a": {"Ti": -0.006, "Fe": 0.026}}}, "ground_state": {"method": "r²SCAN", "program": "dft", "energy_above_hull_meV_per_atom": 34, "magnetic_order": "antiferromagnetic"}, "notes_on_the_results": {"notes": ["In the calculated order, spins are parallel out to 4.37 Å, and opposed in all of the Fe–Fe pairs at 5.67 Å and in none at 6.04 Å. The real crystal's pattern can be another.", "Spin–orbit coupling is added to the collinear state by second variation. In r²SCAN the spin moments within atomic spheres are Ti ±0.25, Fe ±1.52 μB.", "The easiest direction is c. Spins along a cost 0.0244 meV per magnetic atom more, and along b, the hardest, 0.0599. The barrier between the first two is K = 0.075 MJ/m³, to within about 0.007 from the k-points and how they are summed.", "In meV per magnetic atom, the energy along a less that along c is made of +0.0248 from spin–orbit coupling in second variation with smearing, +0.0016 from removing the smearing and −0.0020 from the dipolar fields between the atoms (without a sample's shape). Half the change in each element's spin–orbit energy is Ti +0.0066, Fe +0.0177, B +0.0002. That splits what two elements cause together equally between them, and would add up to the first part if second order were exact.", "Orbital moments are means over a site's atoms, projected on orthogonalised (Löwdin) atomic orbitals, in second variation, and positive where parallel to the atom's spin.", "The dipolar part is summed over the spin density of the run without spin–orbit coupling. It leaves out each atom's field on itself, taking an atom to be all the points that lie nearest to it. With touching spheres as the atoms, it would be −0.0015 meV per magnetic atom, in place of −0.0020.", "In its projected form, r²SCAN sees the spin density only along the direction that is being tested, so a tilt of the spins away from that direction has no exchange field.", "The finest k-mesh has 3,456 points. The directions' energies are summed on it by tetrahedra, which have no smearing but converge more slowly with the k-mesh. The density, the spin and orbital moments and the elements' shares have a Gaussian smearing of 0.1 eV. The PAW data and the cutoff, of 561 eV, are the defaults of the DFT code.", "The remaining notes are on the crystal's structure and ground state.", "Another structure of this formula, one from Alexandria in space group P4/mbm, lies 18 meV per atom below the crystal."]}, "run_times": {"this_property": ["r²SCAN single point (10 atoms, 432 k-points, spin-polarised): 34 s on 4 vCPUs (Intel Xeon).", "NumPy and SciPy, dipolar sum over the spin density: 6 s on 4 vCPUs (Intel Xeon).", "r²SCAN single point with force-theorem magnetic anisotropy, continued from the converged state (10 atoms, 432 k-points, 3,456-point k-mesh for the non-self-consistent bands, spin-polarised): 7.4 min on 4 vCPUs (Intel Xeon).", "Together these used 32 vCPU-minutes."]}}